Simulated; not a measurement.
{"formula": "K2PbPuS4", "space_group": "P2/m", "property": "magnetic ordering temperature, exchange couplings and magnons", "method": {"name": "r²SCAN+rVV10 fit to collinear orders' energies, with a classical Monte Carlo", "program": "The DFT code and UppASD 6.0.2", "known_error": "Our tests had too few crystals with such spins to give its error."}, "notes": ["The couplings are from the energies of collinear orders, with the relaxed crystal held. 16 runs were made, in cells of up to 32 atoms. The k-meshes have 24 to 48 points.", "The Curie–Weiss temperature is much rougher than an ordering temperature, and can have the wrong sign where couplings compete.", "With the same couplings, quantum spins S would have mean-field and Curie–Weiss temperatures (S + 1)/S times as large as these classical ones.", "The remaining notes are on the crystal's structure and ground state.", "A partly filled 5f shell has several states in r²SCAN, and a calculation can end in one that is up to 0.1 eV per atom above the lowest, with another gap and another ranking of the magnetic orders.", "r²SCAN puts the filled 5f levels of plutonium too high and the empty ones too low, so the real gap may be much wider than r²SCAN's.", "r²SCAN+rVV10 can choose the wrong magnetic order, or give one to a crystal that really has none."], "caution": "Some of these results are doubtful; see the notes after them.", "structure": {"cell": {"a": 7.267, "b": 4.152, "c": 7.562, "beta": 108.1}, "sites": [["K", "1a", 0, 0, 0], ["K", "1e", 0.5, 0.5, 0], ["Pb", "1f", 0, 0.5, 0.5], ["Pu", "1g", 0.5, 0, 0.5], ["S", "2m", 0.2648, 0, 0.7099], ["S", "2n", 0.2849, 0.5, 0.2964]], "relaxed_in": "r²SCAN+rVV10", "starting_structure": "a calculated one from the Alexandria database"}, "values": {"neel_temperature_K": null}, "ground_state": {"method": "r²SCAN+rVV10", "program": "dft", "energy_above_hull_meV_per_atom": 0, "magnetic_order": "antiferromagnetic"}, "notes_on_the_results": {"notes": ["Because of the f moments of Pu, none of the figures below is given as a value.", "They are fitted to E = −Σ J e·e over pairs of unit vectors, so a positive J favours parallel spins. There are 5 couplings, out to 8.4 Å, which take in those of longer bonds. Of the couplings, 2 are too small to tell from none, and taken as none. The fit misses the energies by 0.08 meV per spin, where those energies span 5.8 meV per spin. So large a misfit could hide weak couplings that matter, so the results are rough. The spins are Pu 4.0 μB, by the orders' net moments. Spin–orbit coupling is left out, and the functional describes the f moments of Pu badly, so what follows may be far from the truth.", "The chief couplings in meV, each with the first atom's number of such neighbours and how their spins lie: Pu–Pu +2.13 (2 at 4.15 Å, parallel), −0.72 (2 at 7.27 Å, opposed), +0.29 (2 at 8.30 Å, parallel).", "All of one atom's couplings add up to: Pu +6.28 meV. In such a sum each counts as positive where it favours this order. In the model, parallel spins lie 1.4 meV per spin above this order, with the structure held.", "In the model this order is stable against every small turn, so no spiral, canting or other order lies lower.", "In a classical Monte Carlo (UppASD) it orders at 9.7 K, against 24 K in mean field. In one direction its order has next to no stiffness, since its layers or chains are hardly coupled or since couplings cancel, and a lone layer or chain of such spins never quite orders. So the Monte Carlo's figure is only an estimate: the temperature at which the order spreads across the finite sample that was simulated, or across one of its layers. Whether and where the real crystal orders would depend on its anisotropy and on quantum fluctuations, which are left out. The Curie–Weiss temperature is +13 K for these classical spins.", "Magnons, by UppASD's linear spin-wave theory without anisotropy: their band is 5.0 meV wide, and long waves travel at 0.98 km/s in the fastest direction. The long waves' speed in the slowest direction couldn't be settled.", "The remaining notes are on the crystal's structure and ground state.", "The ground state's moments on plutonium are the spins alone, without the orbital moments that spin–orbit coupling brings. The real moments on plutonium, and their order, may be quite different, or they may vanish."]}, "run_times": {"this_property": ["r²SCAN+rVV10 single point, 16 runs (spin-polarised): from 40 s (16 atoms, 48 k-points) to 2.5 min (32 atoms, 24 k-points) on 16 vCPUs (Intel Xeon), summing to 21 min.", "UppASD, classical Heisenberg Monte Carlo temperature scan with the model's ground state and spin waves (2 spins and 6 couplings per cell, supercells of some thousands of spins): 13 s on 16 vCPUs (Intel Xeon).", "Together these used 5.6 vCPU-hours."]}}